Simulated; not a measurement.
{"formula": "AgCrS2", "space_group": "R3m", "property": "electronic permittivity and Born charges", "method": {"name": "HSE06 perturbation theory, with the ions held, on the structure from r²SCAN, in its magnetic order", "program": "dft", "known_error": "In our tests of HSE06 on 15 magnetic insulators, beside four in which it gave no value or didn't finish, the electronic permittivity was typically 6% from the measured one, and no crystal's mean error was much over 10%, except in two compounds of Eu, whose values were 20 and 51% too high."}, "notes": ["The indices and the reflectance, at normal incidence, hold well below the gap and above the vibrations, and the polarisability is by Clausius and Mossotti's relation. A single permittivity is a mean over directions, and the single index and the reflectance follow from the mean electronic permittivity. The principal indices are listed lowest first, and the birefringence is their spread.", "Tensors have x along a and y in the plane of a and b, and a Born tensor is that of the atom at its site's listed position, with a row for each direction of the field. An element's sites are numbered in the structure's order.", "The structure's stability wasn't tested in HSE06.", "The remaining notes are on the crystal's structure and ground state.", "A real form can lie above another if it is made at high pressure or temperature. DFT can also misrank two forms, as r²SCAN puts rutile above anatase, and hcp Co above bcc.", "r²SCAN can choose the wrong magnetic order, or give one to a crystal that really has none."], "caution": "Some of these results are doubtful; see the notes after them.", "values": {"electronic_permittivity": 8.18, "refractive_index": 2.86, "principal_refractive_indices": [2.833, 2.873, 2.873], "birefringence": 0.039, "reflectance_below_the_gap": 0.232, "electronic_polarisability_Å3_per_formula_unit": 12.3, "electronic_permittivity_tensor": [[8.25, 0, 0], [0, 8.25, 0], [0, 0, 8.03]], "born_charges_e": [{"site": "Ag", "mean": 1.13, "tensor": [[0.99, 0, 0], [0, 0.99, 0], [0, 0, 1.42]]}, {"site": "Cr", "mean": 2.39, "tensor": [[2.98, 0, 0], [0, 2.98, 0], [0, 0, 1.22]]}, {"site": "S1", "mean": -2.07, "tensor": [[-2.3, 0, 0], [0, -2.3, 0], [0, 0, -1.62]]}, {"site": "S2", "mean": -1.45, "tensor": [[-1.66, 0, 0], [0, -1.66, 0], [0, 0, -1.02]]}]}, "structure": {"cell": {"a": 3.529, "c": 20.387}, "sites": [["Ag", "3a", 0, 0, 0], ["Cr", "3a", 0, 0, 0.1537], ["S", "3a", 0, 0, 0.4206], ["S", "3a", 0, 0, 0.8816]], "relaxed_in": "r²SCAN", "starting_structure": "a measured one from the Crystallography Open Database"}, "ground_state": {"method": "r²SCAN", "program": "dft", "energy_above_hull_meV_per_atom": 13, "magnetic_order": "antiferromagnetic"}, "notes_on_the_results": {"notes": ["Where the gap without exact exchange is narrow or closed, as it is here, HSE06's electronic permittivity can be far off.", "The remaining notes are on the crystal's structure and ground state.", "The crystal lies 13 meV per atom above another structure of this formula, one built by analogy with a form of AuCrS₂, in space group R-3m.", "Without a U, the gap in r²SCAN of a compound with moments on an open d shell can be several times too narrow."]}, "run_times": {"this_property": ["HSE06 single point (8 atoms, 49 k-points, spin-polarised): 13 s on 16 vCPUs (AMD EPYC).", "HSE06 DFPT permittivity and Born charges with their ground state, 2 runs (8 atoms, spin-polarised): 10 min (49 k-points) and 20 min (128 k-points) on 32 vCPUs (AMD EPYC).", "PBEsol+U single point, 2 runs (8 atoms, spin-polarised): 6 s (100 k-points) and 12 s (289 k-points) on 4 vCPUs (AMD EPYC).", "PBEsol+U single point with band energies, 4 runs (8 atoms, 289 k-points, spin-polarised): from 10 s (bands at 11 k-points) to 27 s (bands at 112 k-points) on 4 vCPUs (AMD EPYC), summing to 63 s.", "PBEsol+U DFPT permittivity and Born charges with their ground state (8 atoms, 49 k-points, spin-polarised): 89 s on 4 vCPUs (AMD EPYC).", "PBEsol+U DFPT permittivity and Born charges with their ground state (8 atoms, 196 k-points, 448-point k-mesh for the field's response in a reduced basis, 1,920-point k-mesh for the sum of the electric susceptibility, spin-polarised): 4.9 min on 16 vCPUs (AMD EPYC).", "Together these used 18 vCPU-hours."]}}